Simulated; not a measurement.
{"film": "amorphous In₂O₃", "defect": "one added H", "method": "Plane-wave PAW DFT in VASP 6.6.1, with the potentials In_d, Ga_d_GW, Zn, O and H, at 450 eV, in a periodic amorphous cell of about 72 metal atoms, made self-consistent at the one k-point (¼, ¼, ¼). Each run begins with a rough one in PBEsol, which in a charged cell gives a BRMIX warning, as it starts from neutral atoms. Every run is a single point at a structure that r²SCAN relaxed in our DFT code, in a cell that a learned potential had quenched. A defect's structure is a minimum from a search about one site. It needn't be the lowest there, nor its charge the stable one. The cell has one defect for about 100 O, and a uniform background cancels any charge. Its O are matched to the perfect film's by the least movement, which also names any vacant site, and a distance from the defect is from the nearest of that site and its H. r²SCAN and LAK are meta-GGAs, and HSE06 is a screened hybrid. A quadrupole coupling, as NMR sees it, is C_Q = eQV_zz/h, where V_zz is the largest principal value in size of the electric field gradient at the nucleus, with the atoms at rest and no spin. η is that tensor's asymmetry, from 0 to 1, and near 1 the sign of C_Q means little. Q is 2.85783 for ²H, −25.58 for ¹⁷O, 772 for ¹¹⁵In, 107 for ⁷¹Ga and 122 for ⁶⁷Zn, in mb (Pyykkö, Mol. Phys. 116, 1328, 2018), the last good to 8%. The cores are frozen, so their polarisation is left out. The atoms described are any H, any hydroxyl's O, the nearest metal to any H on metal and, where electrons are trapped, the nearby metal or pair of metals whose spheres gain most s electrons in r²SCAN. Beside an H, those must also match the metals that hold the electrons in our DFT code. If that leaves no O or no metal, the most changed one is added, which is that within 4 Å whose 1s level the defect moves most, up or down. In, Ga and Zn count as bonded to O within 2.65, 2.35 and 2.5 Å, and to H within 2.45, 2.2 and 2.25, and H to O within 1.3.", "film's_making": "The film is modelled by 7 cubic, periodic and stoichiometric cells of 180 atoms, with no surface and no hydrogen of their own. A learned potential cooled each from a melt, at 30 K/ps from 1,900 to 700 K, at no pressure. Most compositions were cooled more slowly, but those like this one then tend to crystallise. 5 more of this film's cells were dropped for beginning to crystallise. r²SCAN relaxed the cells to zero pressure, though a cube keeps a shear stress of about 1 GPa, and aged them: it put a vacancy (neutral, and +2) or a proton at each O, or a hydride beside each metal atom, relaxed, undid that and relaxed again, and kept any form that was over 0.04 eV lower with no O–O or metal–metal bond. A wider search can still find lower ones. A sputtered or ALD film isn't made so, and its structure may differ.", "known_errors": "Against PySCF's r²SCAN with all electrons in 11 small molecules, the gradients at In, Ga and Zn were on average 10 to 12% too small with the usual potentials, and 2 to 4% with semicore ones, which free the next s and p shells. With either they were about 4% too small at O, and 3% too large at H. In four cells of amorphous InGaZnO₄, semicore potentials raised In's by 10%, Ga's by 9% and Zn's by 4%. No value here is corrected for that. In five defects' cells with the usual potentials, a cutoff of 600 eV or four k-points moved an element's in r²SCAN by under 1% on average. No larger cell was tried, and no second code has repeated a film.", "lab_check": "Against seven measured couplings of Zn, Ga and O in crystalline oxides and hydroxides, r²SCAN's median miss was 20%, which misses our bar of 15%, LAK's 20% and HSE06's 18%. r²SCAN's were 20 to 26% too small at three Ga, 43% at the one Zn, and up to 17% too large at three O. With semicore potentials, which we tried afterwards, its median miss was 18%. We found none at In or H, or in a film.", "series": "Quadrupole couplings: added H atoms in amorphous In₂O₃", "cell": {"name": "cell 3, site 75, from a search of the whole cell", "atoms_with_no_defect": "In72 O108", "side_Å": 13.46, "film's_density_g/cm³": 6.77}, "charge": "−1", "hydrogen_is": "a hydroxyl", "atoms_within_4_Å_of_the_defect_or_described_below,_by_their_numbers_in_this_cell,_xyz_in_Å": "H 180: 0.00 0.00 0.00; O 109: 0.50 0.84 0.20; O 149: -0.46 -1.58 -0.30; In 28: 2.42 0.35 -0.69; In 61: 1.16 0.23 2.34; O 84: -2.37 1.17 0.48; In 0: -1.08 2.42 -0.75; O 164: 1.21 0.01 -2.53; O 169: -0.79 -0.47 2.67; In 11: -2.48 -1.10 -0.81; In 16: 0.55 -2.10 -2.10; In 32: -0.12 -2.89 1.22; O 96: 2.51 -1.72 -0.96; O 90: 1.71 -2.00 2.02; In 34: -0.73 0.90 -3.12; O 75: -1.36 -1.31 -2.77; O 160: 3.01 0.67 1.39; In 42: -1.86 1.37 2.49; O 115: 0.21 2.09 2.78; O 173: -3.10 -1.95 0.98", "about_this_form": ["Unlike most, this form came from a search of the whole cell, and its H lies within 3.5 Å of the site.", "In r²SCAN this form's highest filled level lies over the conduction edge or within 0.3 eV of it, so in a larger cell the band may take its electrons.", "Its H is bonded as at charge +1, and metals nearby trap the two further electrons. Except in Ga-rich films with no In, such forms nearly always lie over their site's form at +1 in HSE06, even with the Fermi level at the conduction edge.", "The film doesn't go back once this defect is undone, so its changes include a lasting rearrangement."], "nuclei": [{"nucleus": "²H of atom 180", "is": "a hydroxyl's H", "neighbours_(and_how_many_O_each_metal_has)": "nearest O at 0.995 and 1.67 Å; its O has In at 2.17 Å (5 O), In at 2.33 Å (6 O), In at 2.43 Å (5 O)", "C_Q_MHz": {"r²SCAN": 0.204, "LAK": 0.202, "HSE06": 0.206}, "η": {"r²SCAN": 0.03, "LAK": 0.03, "HSE06": 0.03}}, {"nucleus": "¹⁷O of atom 109", "is": "a hydroxyl's O", "neighbours_(and_how_many_O_each_metal_has)": "In at 2.17 Å (5 O), In at 2.33 Å (6 O), In at 2.43 Å (5 O); H at 0.995 Å", "from_the_defect_Å": 1.0, "in_the_perfect_film": "In at 2.08 Å (5 O), In at 2.08 Å (5 O), In at 2.30 Å (6 O)", "moved_from_there_Å": 0.28, "in_the_perfect_film_in_r²SCAN": {"C_Q_MHz": 5.84, "η": 0.93}, "C_Q_MHz": {"r²SCAN": -3.76, "LAK": -4.19, "HSE06": -3.71}, "η": {"r²SCAN": 0.72, "LAK": 0.6, "HSE06": 0.74}}, {"nucleus": "¹¹⁵In of atom 34", "is": "a metal with a share of the trapped electrons", "neighbours": "O at 2.16, 2.22, 2.27 and 2.33 Å; nearest metal In at 2.83 Å", "from_the_defect_Å": 3.34, "in_the_perfect_film": "O at 2.08, 2.09, 2.14, 2.20 and 2.23 Å; nearest metal In at 3.09 Å", "moved_from_there_Å": 0.25, "s_electrons_gained_in_r²SCAN": 0.17, "in_the_perfect_film_in_r²SCAN": {"C_Q_MHz": -147, "η": 0.68}, "C_Q_MHz": {"r²SCAN": -206, "LAK": -229, "HSE06": -228}, "η": {"r²SCAN": 0.35, "LAK": 0.29, "HSE06": 0.32}}, {"nucleus": "¹¹⁵In of atom 0", "is": "a metal with a share of the trapped electrons", "neighbours": "O at 2.16, 2.18, 2.21, 2.32 and 2.43 Å; nearest metal In at 2.83 Å", "from_the_defect_Å": 2.75, "in_the_perfect_film": "O at 2.08, 2.15, 2.15, 2.20 and 2.24 Å; nearest metal In at 3.24 Å", "moved_from_there_Å": 0.28, "s_electrons_gained_in_r²SCAN": 0.06, "in_the_perfect_film_in_r²SCAN": {"C_Q_MHz": 118, "η": 0.17}, "C_Q_MHz": {"r²SCAN": -141, "LAK": -140, "HSE06": -149}, "η": {"r²SCAN": 0.79, "LAK": 0.85, "HSE06": 0.85}}], "other_atoms_within_4_Å": {"columns": "the atom (and its neighbours), its distance from the defect in Å, C_Q in MHz in the perfect film in r²SCAN, the same here in r²SCAN, LAK and HSE06, and η here in r²SCAN", "rows": ["O 149 (In3) 1.67 4.79 3.39 3.15 3.62 0.65", "In 28 (5 O) 2.54 119 -231 -229 -245 0.68", "In 61 (6 O) 2.63 196 -207 -205 -217 0.81", "O 84 (In4, was In3) 2.68 4.89 2.19 2.00 2.30 0.61", "O 164 (In4) 2.81 1.64 1.52 1.47 1.66 0.89", "O 169 (In3) 2.82 3.36 3.46 3.12 3.72 0.21", "In 11 (6 O, was 5 O) 2.83 314 309 307 325 0.50", "In 16 (6 O) 3.02 -268 -236 -234 -250 0.44", "In 32 (5 O) 3.14 -242 -227 -227 -239 0.45", "O 96 (In4) 3.20 -2.09 -2.23 -2.16 -2.29 0.17", "O 90 (In4) 3.32 -1.86 -1.83 -1.75 -1.89 0.71", "O 75 (In4) 3.35 -2.14 -2.75 -2.62 -2.84 0.66", "O 160 (In4) 3.38 -1.77 1.58 1.47 1.68 0.91", "In 42 (5 O) 3.40 122 145 144 152 0.26", "O 115 (In3) 3.48 2.56 1.76 1.65 1.86 0.64", "O 173 (In3) 3.79 3.98 3.25 2.99 3.43 0.73"]}, "run_times": ["r²SCAN ground state, with core levels and field gradients, in VASP, 2 runs (180 to 181 atoms): 461 to 778 s each on 16 vCPUs (AMD EPYC, Intel Xeon).", "LAK ground state, with core levels and field gradients, in VASP (181 atoms): 871 s on 16 vCPUs (AMD EPYC).", "HSE06 ground state, with core levels and field gradients, in VASP (181 atoms): 3,425 s on 16 vCPUs (AMD EPYC)."]}